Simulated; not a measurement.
{"formula": "Sr2Zn15Al2", "space_group": "R-3m", "property": "optical response and colour of a metal", "method": {"name": "r²SCAN", "program": "dft", "known_error": "In our tests on 21 metals, its reflectance near 633 nm missed the measured one by 4 percentage points in the median, but by 19 to 28 in copper, TiN and AuAl₂, and in an earlier test by 38 in VN."}, "notes": ["The spectrum is that of independent particles, without local fields or spin–orbit coupling. The free electrons' damping isn't calculated, but taken as 0.1 eV. The transitions between bands are smeared by 0.1 eV, and their lifetimes, which would smooth peaks and dips, are left out.", "A reflectance is a flat surface's at normal incidence, and the colour is that of its mirror reflection in daylight. They and ε are means over polarisations. The film is free-standing and has that mean ε, and the sunlight is AM1.5G. The sphere is far smaller than the wavelength, and a value for a range is a mean over photon energy. The dip is the lowest clear local minimum from 390 to 750 nm, and its place is only rough.", "The lowest plasmon is taken as the first energy at which ε₁ rises through zero with an ε₂ under 2, or under 5 if that zero is sharp. The strongest peak of energy loss can lie far higher. Over 8 eV ε₁ often grazes zero, so the plasmon can be many eV wide, and another zero could have counted. Its energy hasn't been tested against measurement."], "values": {"unscreened_plasma_energy_of_free_electrons_eV": 4.27, "least_unscreened_plasma_energy_over_polarisations_eV": 4.17, "polarisation_of_plasmon_and_onset": "none, as they are those of the mean ε", "lowest_plasmon_eV": 12.13, "interband_onset_eV": null, "reflectance_percent": {"450 nm": 74, "550 nm": 73, "633 nm": 70, "650 nm": 69}, "permittivity_at_633_nm": {"ε1": -12, "ε2": 44}, "dip_in_reflectance": {"wavelength_nm": 740, "reflectance_percent": 67}, "interband_ε2": {"0.5 eV": 121, "0.75 eV": 74, "1 eV": 53, "1.25 eV": 47, "1.5 eV": 45, "2 eV": 43, "3 eV": 14, "5 eV": 3.4}, "plasmonic_quality_−ε1/ε2_at_633_nm": 0.26, "colour_CIELAB": {"L*": 88, "a*": -1, "b*": -1, "C*": 2}, "sunlight_absorbed_by_an_opaque_piece_percent": 28, "daylight_through_a_10_nm_film_percent": 10, "width_of_hyperbolic_range_eV": 0.0, "absorption_of_a_small_sphere_in_water_um2_per_um3": {"400 to 700 nm": 7.8, "700 to 1350 nm": 3.1}, "mean_interband_ε2_from_800_to_2500_nm": 64}, "structure": {"cell": {"a": 9.093, "c": 13.234}, "sites": [["Sr", "6c", 0, 0, 0.3402], ["Zn", "9d", 0.5, 0, 0.5], ["Zn", "18f", 0.2916, 0, 0], ["Zn", "18h", 0.1649, 0.8351, 0.4897], ["Al", "6c", 0, 0, 0.0985]], "relaxed_in": "r²SCAN", "starting_structure": "a calculated one from the Alexandria database"}, "ground_state": {"method": "r²SCAN", "program": "dft", "energy_above_hull_meV_per_atom": 43, "magnetic_order": "none"}, "notes_on_the_results": {"notes": ["The free electrons' plasma energy is 4.27 eV (4.2 across c and 4.5 along c). With the transitions between bands, the lowest plasmon lies at 12.13 eV, where the mean ε₁ rises through zero and ε₂, with the free electrons' part, is 0.61.", "The mean ε₂ of the transitions between bands is already over 1 at 0.3 eV, the lowest energy that is looked at, so no onset is given. A clear window, in which it stays under 1 just above the plasmon, is looked for only where the plasmon lies under 5 eV.", "The absorption of a small sphere of it in water has no strong, clear peak between 0.5 and 5 eV, but rises to 99 μm² per μm³ by 5 eV. The sphere's plasmon needs ε₁ near −3.5 and a small ε₂."]}, "run_times": {"this_property": ["r²SCAN single point with independent-particle optics (19 atoms, 200 k-points, 208 bands, k·p interpolation between the k-points): 3.5 min on 4 vCPUs (AMD EPYC)."]}}